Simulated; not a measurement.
{"formula": "Rb5Nb3OF18", "space_group": "I4cm", "property": "orbital make-up of the electronic states", "method": {"name": "r²SCAN, with Löwdin's projections of the states", "program": "our DFT code", "known_error": "In our tests on 61 crystals, our DFT code and VASP agreed within 0.05 eV on a centre and 1 point on a share nine times in ten, but another choice of orbitals often changes a share by 10 to 60% of itself, and typically moves a centre by 0.1 eV, or by 0.3 for an early metal's d and 0.7 for a metal's p."}, "notes": ["Our DFT code projects the states on free atoms' orbitals, made orthogonal by Löwdin's method, and our own script averages over energy, so counts and shares are approximate.", "A shell's centre is the mean energy of the middle 80% of its filled states, over all its element's atoms, and its marks are the means around their 10% and 90% points. Its count includes its share of the bonds, so a formally empty shell has one too.", "What a shell has below the lowest energy that is counted, as in the 2s bands of N, O and F, is left out, so its count can be short.", "Energies are from the valence-band top, and states are counted down to −12 eV, or −17 for Rb 4p. A shell may have gaps between its marks, so its centre is a mean and needn't be a level. Weight in a distant band can pull a mark far out, and the centre too.", "The shares of the highest filled and the lowest empty state are means over any states that are degenerate with them. Those within 0.3 eV can differ, since a flatter band nearby can outweigh that state.", "The rest of the states lies in shells that aren't named, such as most elements' outer s, or in no orbital, as between the atoms. Most metals' empty p shells aren't projected on, so their neighbours' counts and shares take in part of that weight.", "These states are calculated without spin–orbit coupling, which would split Rb 4p.", "The remaining notes are on the crystal's structure and ground state.", "In a wide-gap oxide of Ti, V, Nb, Ta, Mo or W, the gap in r²SCAN is typically 0 to 15% below the measured edge of absorption, by our tests."], "structure": {"cell": {"a": 15.425, "c": 7.81}, "sites": [["Rb", "4b", 0.5, 0, 0], ["Rb", "16d", 0.0835, 0.2216, 0.2224], ["Nb", "4a", 0, 0, 0.4964], ["Nb", "8c", 0.1558, 0.6558, 0.2621], ["O", "4a", 0, 0, 0.2677], ["F", "8c", 0.1352, 0.6352, 0.5062], ["F", "8c", 0.143, 0.643, 0.0157], ["F", "8c", 0.2396, 0.7396, 0.1719], ["F", "16d", 0.0287, 0.3596, 0.7463], ["F", "16d", 0.0456, 0.1158, 0.5257], ["F", "16d", 0.1101, 0.2311, 0.8328]], "relaxed_in": "r²SCAN", "starting_structure": "a calculated one from the Materials Project"}, "values": {"filled_shells": {"Rb 4p": {"electrons_per_atom": 6.0, "centre_eV": -6.57, "lower_mark_eV": -6.7, "upper_mark_eV": -5.9}, "Nb 4d": {"electrons_per_atom": 2.2, "centre_eV": -3.32, "lower_mark_eV": -4.0, "upper_mark_eV": -2.6}, "O 2p": {"electrons_per_atom": 4.8, "centre_eV": -1.29, "lower_mark_eV": -3.8, "upper_mark_eV": -0.4}, "F 2p": {"electrons_per_atom": 5.6, "centre_eV": -1.73, "lower_mark_eV": -3.4, "upper_mark_eV": -0.3}}, "shares_within_0.3_eV_of_the_valence_band_top_percent": {"F 2p": 98, "O 2p": 1, "the rest": 1}, "shares_within_0.3_eV_of_the_conduction_band_bottom_percent": {"Nb 4d": 75, "F 2p": 18, "O 2p": 3, "the rest": 4}, "shares_of_the_highest_filled_state_percent": {"F 2p": 99, "the rest": 1}, "shares_of_the_lowest_empty_state_percent": {"Nb 4d": 78, "F 2p": 14, "O 2p": 6, "the rest": 2}}, "ground_state": {"method": "r²SCAN", "program": "our DFT code", "energy_above_hull_meV_per_atom": 0, "magnetic_order": "none"}, "notes_on_the_results": {"notes": ["The highest energy at which Rb 4p holds most of the states is −6.00 eV, and the next band begins 1.20 eV above that."]}, "run_times": {"this_property": ["Our DFT code, r²SCAN single point with density of states (54 atoms, 4×4×4 k-mesh, 8×8×8 k-mesh for the density of states): 6.3 min on 16 vCPUs (AMD EPYC)."]}}